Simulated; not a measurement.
{"formula": "LiTa3O8", "space_group": "C2/c", "property": "lattice thermal conductivity", "of": {"temperature_K": 600}, "method": {"name": "the phonons' Boltzmann equation with three-phonon, four-phonon and isotope scattering, and wave-like tunnelling between branches, on forces from r²SCAN", "program": "The DFT code, phono3py 4.13 and FourPhonon 1.3, with our own scripts for the force constants", "known_error": "In our tests near 300 K, some in PBEsol, crystals that were too anharmonic for this method or had imaginary modes came out at 0.3 to 4 times the measured value."}, "notes": ["Wavevectors q are in the reciprocal axes of the conventional cell.", "The values leave out spin–orbit coupling.", "The remaining notes are on the crystal's structure and ground state.", "In a wide-gap oxide of Ti, V, Nb, Ta, Mo or W, the gap in r²SCAN is typically 0 to 15% below the measured edge of absorption, by our tests."], "caution": "Some of these results are doubtful; see the notes after them.", "structure": {"cell": {"a": 9.429, "b": 11.566, "c": 5.045, "beta": 90.94}, "sites": [["Li", "4e", 0, 0.1572, 0.25], ["Ta", "4e", 0, 0.6692, 0.25], ["Ta", "8f", 0.2406, 0.0868, 0.7463], ["O", "8f", 0.1166, 0.3219, 0.0754], ["O", "8f", 0.1167, 0.1969, 0.6048], ["O", "8f", 0.1325, 0.4365, 0.5817], ["O", "8f", 0.1461, 0.0491, 0.064]], "relaxed_in": "r²SCAN", "starting_structure": "a measured one from the Crystallography Open Database"}, "values": {"conductivity_W_per_m_K": null}, "ground_state": {"method": "r²SCAN", "program": "dft", "energy_above_hull_meV_per_atom": 0, "magnetic_order": "none"}, "notes_on_the_results": {"notes": ["The conductivity isn't settled, since at 600 K the calculated widths of its phonons are on average 8.6% of their frequencies, and we trust this perturbation theory only up to 8%. Without four-phonon scattering, whose calculated rates are unsure once they are so high, the mean width would be 4.9%. The fitted force constants give no imaginary phonon.", "The solution itself came to 1.99 W/(m K), as a mean over directions. That and the figures below may be far off, and count as no values. In our tests, crystals that were too anharmonic mostly came out at 0.4 to 0.9 times their measured conductivities, but CuI at 4 times. The force constants were fitted to the forces in 70 randomly displaced supercells, with Born charges found by perturbation theory with r²SCAN.", "By direction, the solution came to 1.80 W/(m K) along a, 1.76 along b and 2.41 along c, and its principal values are 1.76, 1.76 and 2.46. The lowest lies along b.", "The heat capacity is 3.32 MJ/(m³ K). In displacements as large as classical thermal motion's, the cubic forces are 20% of the harmonic ones. The strongest bonds set that figure, which says little of a loosely held atom. Over all the modes, most of which carry little heat, the phonons' widths are on average 8.6% of their frequencies, and would be 4.9% without four-phonon scattering. Four-phonon collisions make 15% of the scattering of those that carry the heat.", "Half of the heat is carried by phonons below 53 cm⁻¹, and nine tenths below 238, in a spectrum that reaches 911. Half is carried by free paths of over 9.7 nm, in modes that hold 0.59% of the heat capacity. Half is carried by phonons that are faster than 2.5 km/s, and half by those that live longer than 3.5 ps. These medians follow whichever modes still carry the heat, so more scattering can raise them.", "By frequency, in steps of 50 cm⁻¹ from zero, the shares of the heat are 47, 29, 11, 3, 1, 1, 1, 2 and 1%, with 5% above 450. By branch, counted from the lowest at each wavevector, the first 6 carry 26, 25, 16, 4, 3 and 3%, and the other 66 together 23%.", "These are the 8 modes with the largest shares of the heat on this mesh of 270 wavevectors, each with its number of equivalent wavevectors, its frequency, speed and lifetime, and their joint share: branch 2 at q = (0, 0, 1/9), ×2, 22 cm⁻¹, 3.0 km/s, 29 ps, 3.9%; branch 1 at q = (1/5, 1/3, 0), ×4, 30 cm⁻¹, 2.5 km/s, 20 ps, 3.7%; branch 2 at q = (0, 1/3, 0), ×2, 29 cm⁻¹, 2.8 km/s, 15 ps, 2.5%; branch 3 at q = (1/5, 0, 0), ×2, 34 cm⁻¹, 4.7 km/s, 7.5 ps, 2.2%; branch 3 at q = (0, 1/3, 0), ×2, 45 cm⁻¹, 4.4 km/s, 5.5 ps, 2.2%; branch 1 at q = (0, 1/3, 0), ×2, 27 cm⁻¹, 2.7 km/s, 14 ps, 2.1%; branch 1 at q = (1/5, 0, 0), ×2, 19 cm⁻¹, 2.8 km/s, 17 ps, 1.9%; branch 2 at q = (1/5, 0, −1/9), ×2, 29 cm⁻¹, 2.5 km/s, 23 ps, 1.9%. The modes nearest Γ also stand for the longer waves that the mesh misses, so their shares, and those of the lowest frequencies, depend on the mesh. The four-phonon rates are sampled at random, so the lifetime and share of a mode that is scattered mostly that way can be far off.", "It would be 13% higher without four-phonon scattering, the same with one isotope of each element, and the same by relaxation times, which treat every collision as resisting the flow. Tunnelling between modes gives 37% of it, or 0.74 W/(m K), which is left out of the shares of the heat above. Tunnelling isn't calculated again for any figure in grains, with one isotope or without four-phonon scattering. Our own correction for the longest sound waves, which phono3py's mesh samples poorly, gives 10% of the conductivity. In grains of 100 nm, whose walls scatter every phonon, it is 1.79 W/(m K), or 90% as much.", "At 600 K its phonons are strongly damped. Heat then also shifts their frequencies, which is left out, and can change the value by a third or more.", "A separate calculation of its harmonic spectrum, by frozen waves, found no imaginary mode at its own wavevectors.", "The remaining notes are on the crystal's structure and ground state.", "The crystal's relaxation moved far from the starting structure.", "Learned potentials relaxed some other structures of this formula and put them higher, and DFT didn't calculate them, so one may still be lower."]}, "run_times": {"this_property": ["Drawing of randomly displaced supercells: 3 s on 4 vCPUs (AMD EPYC).", "r²SCAN single point, 68 runs: from 7 s (96 atoms, 4 k-points) to 35 s (72 atoms, 2×2×2 k-mesh) on 16 vCPUs, summing to 16 min.", "r²SCAN single point, 6 runs (72 atoms, 4 k-points): 18 to 21 s each on 4 vCPUs (AMD EPYC), summing to 2.0 min.", "r²SCAN DFPT permittivity and Born charges with their ground state (24 atoms, 36 k-points, 36-point k-mesh for the density and further k-points of its own for the field's response): 11 s on 16 vCPUs (AMD EPYC).", "phono3py and FourPhonon, phonon Boltzmann transport with three-phonon scattering and randomly sampled four-phonon processes, after a fit of force constants to given forces (24 atoms, 270 three-phonon q-points): 7.5 min on 16 vCPUs (Intel Xeon).", "Together these used 6.5 vCPU-hours."]}}